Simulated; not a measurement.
{"formula": "BaSnO3", "space_group": "Pm-3m", "property": "an insulator's gap by GW with its levels iterated, and r²SCAN's screening held", "method": {"name": "evGW₀, starting from the crystal as relaxed in r²SCAN", "program": "VASP 6.6.1; our DFT code", "as_run": ["evGW₀, by VASP on top of our DFT code's G₀W₀, on the structure that r²SCAN relaxed in our DFT code, without spin–orbit coupling or phonons. The levels in G are iterated, while the orbitals and the screening stay r²SCAN's."], "by_quantity": ["band gap, least direct gap: evGW₀"], "in_general": "The quasiparticle levels are put back into the Green's function until they reproduce themselves, while the orbitals and the screening stay r²SCAN's. That suits s and p semiconductors, and fails where r²SCAN's bands are poor. Spin–orbit coupling and phonons are left out. On nine simple solids it missed measured gaps, with phonons' effect removed, by 0.1 eV on average and 0.4 at worst. Our DFT code calculates the first step and VASP the further cycles. Our own scripts extrapolate the first step in plane waves and k-points, add the cycles' change, and interpolate onto denser bands."}, "notes": ["evGW₀, by VASP on top of our DFT code's G₀W₀, on the structure that r²SCAN relaxed in our DFT code, without spin–orbit coupling or phonons. The levels in G are iterated, while the orbitals and the screening stay r²SCAN's.", "Spin–orbit coupling on Sn can narrow the gap by tenths of an eV or more where its p or d states form a band edge, above all a degenerate one."], "structure": {"cell": {"a": 4.131}, "sites": [["Ba", "1a", 0, 0, 0], ["Sn", "1b", 0.5, 0.5, 0.5], ["O", "3c", 0, 0.5, 0.5]], "relaxed_in": "r²SCAN", "starting_structure": "a measured one from the Crystallography Open Database"}, "values": {"band_gap_by_evGW₀_in_eV": 3.18, "least_direct_gap_by_evGW₀_in_eV": 3.64}, "notes_on_the_results": {"notes": ["Band gap by evGW₀: 3.18 eV, indirect, from R to Γ. The least direct gap is 3.64 eV, at Γ.", "Between the two edge states r²SCAN gives a gap of 1.56 eV, one step of GW from it gives 2.97 and evGW₀ gives 3.18.", "One step keeps only the share Z of the correction, 0.77 at the top and 0.84 at the bottom, and iterating the levels restores part of the rest.", "Convergence: the first step is our DFT code's, extrapolated in its k-mesh and basis, with a remainder that is fitted to higher cutoffs in small cells. What the cycles add to it is VASP's, on 32 k-points with the screening cut off at 100 eV. The numerical error is about ±0.09 eV, its largest part from the first step's extrapolations."], "on_the_method": {"caveats": ["The numerical error is about ±0.09 eV, its largest part from the first step's extrapolations."], "uncertainty_of_the_calculation": {"band gap": "0.09 eV"}}}, "run_times": {"this_calculation": ["Our DFT code, G₀W₀@r²SCAN quasiparticle energies with their ground state, 6 runs (5 atoms): from 12 s (2×2×2 k-mesh, 181 bands, 100 eV screening cutoff) to 10 min (2×2×2 k-mesh, 1,306 bands, 400 eV screening cutoff) on 4 vCPUs (Intel Xeon), summing to 17 min.", "Our DFT code, r²SCAN single point with band energies (5 atoms, 128 k-points, bands at 10 k-points): 2 s on 4 vCPUs (Intel Xeon)."]}}